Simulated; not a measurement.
{"formula": "C11H16N4O5", "space_group": "P2_1", "property": "Bader charges", "method": {"name": "r²SCAN+rVV10, with Bader's analysis of the density", "program": "our DFT code", "known_error": "In our tests on over 100 crystals, our DFT code's and VASP's mean charges of an element differed by 0.01 e in the median, and by about 0.3 e at most, in perchlorates, where our DFT code's match a calculation with all the electrons."}, "notes": ["Sites are numbered by element in the order of the structure's list, and are given only where an element's atoms differ by 0.05 e or more.", "A Bader charge is not an oxidation state: in a salt it's usually smaller, and in an alloy it also counts how the atoms share the space.", "Our own script averages the atoms' charges, and gives any maximum of the density on a bond between two like atoms of a non-metal or metalloid to those atoms.", "The remaining notes are on the crystal's structure and ground state.", "In a crystal of molecules, the gap in r²SCAN+rVV10 was typically 35 to 45% narrower than by G₀W₀ in our tests."], "values": {"mean_charges_e": {"C": 0.69, "H": 0.25, "O": -1.27, "N": -1.29}, "charges_of_unlike_sites_e": {"C1": 0.0, "C2": 1.05, "C3": 0.03, "C4": 0.44, "C5": 1.67, "C6": 0.02, "C7": 0.32, "C8": 0.38, "C9": 0.38, "C10": 1.54, "C11": 1.75, "H1": 0.48, "H2": 0.05, "H3": 0.08, "H4": 0.04, "H5": 0.1, "H6": 0.02, "H7": 0.07, "H8": 0.17, "H9": 0.53, "H10": 0.66, "H11": 0.5, "H12": 0.52, "H13": 0.05, "H14": 0.05, "H15": 0.52, "H16": 0.09, "O1": -1.24, "O2": -1.26, "O3": -1.28, "O4": -1.27, "O5": -1.29, "N1": -1.31, "N2": -1.37, "N3": -1.29, "N4": -1.2}, "mean_basin_volumes_Å3": {"C": 7.4, "H": 4.8, "O": 17.4, "N": 14.0}}, "structure": {"cell": {"a": 4.863, "b": 15.245, "c": 8.584, "beta": 98.9}, "sites": [["C", "2a", -0.0019, 0, 0.3223], ["C", "2a", 0.0583, 0.7009, 0.4251], ["C", "2a", 0.0694, 0.5545, 0.8269], ["C", "2a", 0.1736, 0.3003, 0.4712], ["C", "2a", 0.2299, 0.0374, 0.4391], ["C", "2a", 0.2493, 0.361, 0.3493], ["C", "2a", 0.2693, 0.3131, 0.1936], ["C", "2a", 0.3005, 0.5127, 0.9433], ["C", "2a", 0.3195, 0.2815, 0.6171], ["C", "2a", 0.3906, 0.3763, 0.0853], ["C", "2a", 0.4144, 0.5759, 0.0791], ["H", "2a", 0.0063, 0.4285, 0.0273], ["H", "2a", 0.0601, 0.9331, 0.2952], ["H", "2a", 0.0627, 0.2911, 0.1394], ["H", "2a", 0.1148, 0.064, 0.116], ["H", "2a", 0.0985, 0.4141, 0.3241], ["H", "2a", 0.1369, 0.6196, 0.7955], ["H", "2a", 0.1852, 0.4928, 0.6196], ["H", "2a", 0.2124, 0.6529, 0.4049], ["H", "2a", 0.2393, 0.1871, 0.7857], ["H", "2a", 0.3945, 0.0342, 0.6576], ["H", "2a", 0.3685, 0.19, 0.292], ["H", "2a", 0.3529, 0.7509, 0.7072], ["H", "2a", 0.4514, 0.3905, 0.3923], ["H", "2a", 0.4755, 0.4975, 0.8817], ["H", "2a", 0.4763, 0.203, 0.121], ["H", "2a", 0.5145, 0.3059, 0.6787], ["O", "2a", 0.2313, 0.0082, 0.583], ["O", "2a", 0.357, 0.8783, 0.919], ["O", "2a", 0.3643, 0.5585, 0.2143], ["O", "2a", 0.4058, 0.0882, 0.4037], ["O", "2a", 0.4449, 0.1404, 0.9566], ["N", "2a", 0.0629, 0.7493, 0.5539], ["N", "2a", 0.1684, 0.2192, 0.6814], ["N", "2a", 0.2055, 0.4314, 0.0046], ["N", "2a", 0.4522, 0.2359, 0.2246]], "relaxed_in": "r²SCAN+rVV10", "starting_structure": "a measured one from the Crystallography Open Database"}, "ground_state": {"method": "r²SCAN+rVV10", "program": "our DFT code", "energy_above_hull_meV_per_atom": 143, "magnetic_order": "none"}, "notes_on_the_results": {"notes": ["The basins leave out 4% of the cell, where the density is under 0.001 electrons per bohr³."]}, "run_times": {"this_property": ["Our DFT code, r²SCAN+rVV10 single point with Bader charges (72 atoms, 64 k-points): 42 s on 16 vCPUs (AMD EPYC)."]}}